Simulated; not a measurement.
{"formula": "C14H8Ag2N8", "space_group": "P-1", "property": "refractive index and optical absorption", "method": {"name": "r²SCAN+rVV10 by independent particles, moved to HSE06's gap, without excitons, local fields, phonons or spin–orbit coupling", "program": "dft", "known_error": "In our tests on 54 crystals with direct gaps over 1.2 eV, it missed the refractive index measured below the gap by 3% on average, while Abbe numbers were about a quarter too high, and absorption near the edge was often only half the measured."}, "notes": ["Local fields would lower the index and the absorption most for light polarised perpendicular to its layers. In our tests on four layered semiconductors, that index less the one within the layers was 0.2 to 0.6 too high, so a large birefringence may be half the real one, and a small one many times too small or of the wrong sign.", "The onsets share the error of HSE06's gap. In our tests on 80 compounds of Cu or Ag, HSE06 missed the measured gap by 0.35 eV on average, and was usually too narrow.", "Coordinates of k are in the reciprocal axes of the conventional cell.", "The remaining notes are on the crystal's structure and ground state.", "The gap in r²SCAN+rVV10 is typically 20 to 30% too narrow, by our tests."], "values": {"refractive_index_at_long_wavelengths": 1.91, "electronic_permittivity": 3.66, "refractive_index_at_589_nm": 1.98, "refractive_index_at_589_nm_by_polarisation": {"at 30° from b": 1.66, "at 31° from a": 1.87, "at 20° from c": 2.35}, "birefringence_at_long_wavelengths": 0.613, "birefringence_at_589_nm": 0.689, "abbe_number": 18, "onset_of_direct_absorption_at_1_per_μm_eV": 3.15, "onset_above_band_gap_eV": 0.19, "onset_of_direct_absorption_at_10_per_μm_eV": 4.35, "direct_absorption_at_589_nm_per_μm": 0, "efficiency_of_an_ideal_solar_cell_0.5_μm_thick_by_direct_absorption_percent": 3.2}, "structure": {"cell": {"a": 5.914, "b": 7.44, "c": 8.014, "alpha": 87.75, "beta": 84.53, "gamma": 80.66}, "sites": [["Ag", "2i", 0.1743, 0.1005, 0.3969], ["C", "2i", 0.0232, 0.4583, 0.9171], ["C", "2i", 0.0976, 0.6197, 0.3455], ["C", "2i", 0.1453, 0.5285, 0.1959], ["C", "2i", 0.2389, 0.3605, 0.8654], ["C", "2i", 0.2744, 0.2762, 0.7126], ["C", "2i", 0.2606, 0.9132, 0.0288], ["C", "2i", 0.3188, 0.8368, 0.7489], ["N", "2i", 0.108, 0.282, 0.609], ["N", "2i", 0.222, 0.9946, 0.153], ["N", "2i", 0.3358, 0.849, 0.6017], ["N", "2i", 0.3098, 0.8015, 0.9075], ["H", "2i", 0.2281, 0.6172, 0.4321], ["H", "2i", 0.3161, 0.4525, 0.1681], ["H", "2i", 0.3797, 0.3458, 0.944], ["H", "2i", 0.4401, 0.199, 0.6706]], "relaxed_in": "r²SCAN+rVV10", "starting_structure": "a measured one from the Crystallography Open Database"}, "ground_state": {"method": "r²SCAN+rVV10", "program": "dft", "energy_above_hull_meV_per_atom": 308, "magnetic_order": "none"}, "notes_on_the_results": {"notes": ["Every transition is moved up by 1.02 eV, which makes the least direct gap 2.97 eV, as in HSE06. That is also its band gap, to within 0.02 eV.", "The transition across r²SCAN+rVV10's least direct gap, at the zone-boundary point k = (0.5, 0.5, 0), is weak: its Kane energy 2|p|²/m is 0.03 eV, as a mean over polarisations. That is summed over the 2 transitions within about 0.03 eV of the lowest. The first transition at that point whose mean Kane energy is 1 eV or more lies 1.20 eV higher.", "Some polarisation reaches 1 per μm at 3.06 eV, and at 4.07 eV all of them do, a spread of 1.01 eV. The first polarisation lies at 25° from b and the last at 16° from a, 56° apart.", "Up to 10 eV, the mean ε₂, smoothed, has peaks of 3.0 at 4.7 eV, 5.3 at 6.3 eV and 6.4 at 6.8 eV.", "Sunlight (AM1.5G) offers 2.1 mA/cm² above the band gap of 2.96 eV, of which a film 500 nm thick on a mirror, with no reflection at its front, absorbs 1.3. With only the radiative loss of a perfect absorber with that gap, a film's efficiency would be 3.2%.", "The remaining notes are on the crystal's structure and ground state.", "Its volume ends 8% smaller than in the measured structure from which it began. The calculation leaves out thermal and zero-point expansion."]}, "run_times": {"this_property": ["HSE06 single point with band energies (32 atoms, 36 k-points, bands at 6 k-points): 40 s on 16 vCPUs (AMD EPYC).", "r²SCAN+rVV10 single point with independent-particle optics, 2 runs (32 atoms, 48 k-points): 16 s (1 k-point for the optics, 43 empty bands) and 2.8 min (82 empty bands) on 16 vCPUs (AMD EPYC).", "Together these used 60 vCPU-minutes."]}}